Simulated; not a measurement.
{"defect": "F in place of O", "place": "4.0 Å from the electrode's outer plane at interface 1, in the amorphous HfO₂", "stack": "amorphous HfO₂ between Ru(0001) electrodes", "series": ["F in place of O, in a stack of amorphous HfO₂ between Ru(0001) electrodes, by its depth"], "model": "The clean cell has 204 atoms and an area of 95 Å², with sides of 9.8 and 9.8 Å. It repeats the electrode and the oxide with no vacuum, so it's a shorted capacitor with two interfaces, whose outer planes of metal are 19.0 Å apart. The electrode is 5 atomic planes of hcp Ru(0001). It has r²SCAN's lattice. The oxide has its exact formula, with no further oxygen for the electrode. So thin a glass lies partly in layers along the electrodes. The learned potential PET-MAD melted the oxide and cooled it over 19 ps to its bulk's density, with springs that kept the electrode whole and the layers from mixing. r²SCAN took the lowest of 2 such stacks, tried 14 local disturbances on it (none of the last round lowered it by over 0.06 eV), and relaxed its atoms and period. It is one model, and a real interface has many structures. A barrier comes from a straight line through the oxide's inner potentials, extended towards the metal, though in a glass they can bend. ", "method": "Plane-wave PAW DFT, with waves that fade out about a cutoff of 510 eV and end at 561, a shifted 2×2×1 k-mesh and 0.2 eV of Gaussian smearing, extrapolated to none. The meta-GGA r²SCAN and the screened hybrid HSE06 each relaxed all the atoms, and the meta-GGA LAK is a single point on r²SCAN's structures. Each functional's last run had a search for lower electronic states, and a free spin unless a note says otherwise. A hybrid gives the oxide the widest gap of these, and is the least suited to the metal. The learned potential PET-MAD relaxed 14 starts at this site. r²SCAN relaxed 3 of the resulting forms, and then the lowest with its ions moved as for a higher and a lower charge. HSE06 began from r²SCAN's lowest, from any near rival of another charge, and with those moves if a level lay near the Fermi level. Before r²SCAN's lowest form was chosen, another learned potential relaxed 64 distortions of the best so far, and r²SCAN relaxed 3 of the new forms that it gave. The lattice is the clean stack's. Every formation energy includes r²SCAN's step to a 4×4×1 mesh, which is −0.02 eV. The oxide's band edges are its bulk's in the same functional, lined up by the potential at its inner atoms. A glass's lie in the tails of its bands. The cell is neutral, so any charge on the defect comes from the electrodes, whose Fermi level sets it. Every value is for this cell's 10.5 × 10¹³ defects per cm², with no correction to a lone defect. Inside the oxide that density favours smaller charges, lowers a positive defect's levels and raises a negative one's. No value has vibrations or temperature.", "known_errors": "Against 10 measured barriers for electrons, in stacks with stoichiometric interfaces, HSE06 was 1.34 eV off on average (42% of their size), mostly too low. That failed our check, as it did no better between like cases than predicting no change. Against 8 measured barriers for electrons, in stacks with oxidised interfaces, HSE06 was 0.80 eV off on average (25% of their size), mostly too low. That failed our check, as it did no better between like cases than predicting no change. A defect's shift of the barrier had the measured sign in 9 of 9 cases in HSE06, as a median over sites, though 7 of those medians were under 0.1 eV. No formation energy or size of a shift was checked. Where this model's barriers differ from a real gate's, a defect inside the oxide can take another charge there, and its energy differs by about its charge times that. In r²SCAN, doubling the cell's area (at one k-point) lowered the formation energies of charged defects inside the oxide by 0.07 to 0.21 eV in HfO₂ (four cases, averaging 3.5% of their mean size) and by 0.4 to 0.5 eV in SiO₂ (three, 23%). It moved two in amorphous Al₂O₃ by −0.1 and +0.7 eV, the second of which had rebuilt the small cell's glass, and two at an interface by up to 0.06 eV. A harder search, from other random starts, agreed within 0.02 eV in 22 of 23 sampled cases, and lowered one O vacancy in a glass by 1.4 eV (23%). Both used only PET-MAD. Further starts from another learned potential lowered 5 of 50 cases by over 0.1 eV, by a median of 0.4 eV (19%) and up to 4.8, and the method says whether this case had those. No search annealed, so a lower form can still be missed, above all in a glass.", "notes": ["In r²SCAN O165 has left its own site and taken the O's, so the values include that move.", "In HSE06 charge +1 is as low, within 0.01 eV.", "With a free spin HSE06 makes a false magnet of this electrode (0.26 μB on its average atom), so its values here have no spin.", "In LAK the spins of far atoms differ from the clean stack's, which adds noise to that energy."], "conventions": "A formation energy exchanges atoms with F₂ molecules and O₂ molecules. Edges and peaks count from the Fermi level, and the near atoms' places from the defect, with z rising through the oxide from interface 1 to 2. The barrier runs from the Fermi level to the oxide's conduction edge, and HSE06's is for its own relaxed stack. The bands' shift fades towards a far electrode because the two are shorted. The barrier's shift follows that of the bands back to the nearer interface, and a positive one raises the electrode's effective work function. A peak is one in the density of Kohn–Sham states on the oxide's atoms near the defect, between −5 and +2.8 eV, and isn't a charge transition level. An orbital of both spins that lay wholly on those atoms would count as two states.", "the_site_in_the_clean_stack_in_r²SCAN": [{"atom": "O201", "bonds_angstrom": ["Hf 2.05", "Hf 2.11", "Hf 2.13"], "bader_charge": -1.36}], "other_charge_states_found_eV_higher": {"HSE06": {"+1": 0.01}, "LAK": {"+1": 0.6}, "r²SCAN": {"+1": 0.41}}, "electron_barrier_of_the_clean_interface_eV": {"HSE06": 2.27, "LAK": 1.93, "r²SCAN": 1.87}, "agreement_of_the_functionals": {"formation_energy": "the same sign in all, with a spread of 0.04 eV, or 7% of its mean size", "shift_of_the_barrier": "the same sign in all, with a spread of 0.01 eV, or 16% of its mean size"}, "relaxed_structure": {"HSE06": {"bonds_angstrom": {"F205": {"Hf150": 2.05, "Hf77": 2.22}}, "new_bonds_between_host_atoms_angstrom": {"Hf124–O165": 2.12}, "broken_bonds_angstrom": {"Ru65–O114": 3.61, "Ru68–O114": 3.25, "O165–Hf167": 4.78}, "largest_move_of_a_host_atom_angstrom": {"within 5 Å": 2.53, "beyond": 0.23}, "near_atoms_angstrom": {"F205": [0.0, 0.0, 0.0], "Hf150": [1.53, -0.49, 1.28], "Hf77": [-1.1, 1.7, -0.9], "O122": [-1.61, 0.04, -1.83], "O168": [2.11, -1.13, -0.74], "O88": [-0.69, -1.19, 2.17], "O165": [-1.54, 1.76, 1.1], "O158": [1.33, 1.63, 1.56], "O114": [0.62, 2.45, -0.96], "O111": [-1.09, -2.59, -0.72], "O191": [0.95, -2.85, 0.81], "Hf103": [0.9, -2.65, -1.44], "Hf98": [-2.87, -1.28, -0.87], "Hf124": [-2.25, 0.38, 2.54], "O104": [-3.3, -0.46, 1.02], "Hf144": [-0.11, 2.82, 2.23], "O152": [3.49, 0.27, 0.96]}}, "r²SCAN": {"bonds_angstrom": {"F205": {"Hf150": 2.05, "Hf77": 2.21}}, "new_bonds_between_host_atoms_angstrom": {"Hf124–O165": 2.11}, "broken_bonds_angstrom": {"Ru65–O114": 3.47, "Ru68–O114": 3.2, "O165–Hf167": 4.78}, "largest_move_of_a_host_atom_angstrom": {"within 5 Å": 2.54, "beyond": 0.2}}}, "other_minima_without_the_electronic_search": {"HSE06": [{"eV_higher": 0.31, "bonded_to": "three Hf"}], "r²SCAN": [{"eV_higher": 0.25, "bonded_to": "three Hf"}, {"eV_higher": 0.41, "bonded_to": "two Hf"}, {"eV_higher": 0.55, "bonded_to": "three Hf"}, {"eV_higher": 1.15, "bonded_to": "two Hf"}]}, "electrons": {"HSE06": {"oxide_edges_nearest_the_defect_in_the_clean_stack_eV": {"valence": -3.24, "conduction": 2.32}, "those_edges_as_the_layer_of_defects_shifts_them_eV": {"valence": -3.31, "conduction": 2.24}, "peaks_that_it_adds_in_that_gap": "none found", "bader_electrons_gained_by_the_electrode": 0.48, "bader_charges": {"F205": -0.8, "Hf150": 2.81, "Hf77": 2.69}, "their_changes_from_the_clean_stack": {"Hf150": 0.05, "Hf77": 0.02}, "shift_of_the_oxide's_bands_eV_by_distance_from_that_interface": {"5 Å": -0.08, "8 Å": -0.07, "10 Å": -0.04, "13 Å": -0.08, "15 Å": -0.04}}, "LAK": {"oxide_edges_nearest_the_defect_in_the_clean_stack_eV": {"valence": -2.61, "conduction": 1.97}, "those_edges_as_the_layer_of_defects_shifts_them_eV": {"valence": -2.69, "conduction": 1.89}, "peaks_that_it_adds_in_that_gap": "none found", "bader_electrons_gained_by_the_electrode": 0.51, "bader_charges": {"F205": -0.8, "Hf150": 2.8, "Hf77": 2.68}, "their_changes_from_the_clean_stack": {"Hf150": 0.05, "Hf77": 0.01}, "spin_on_the_near_atoms_muB": 0.01, "shift_of_the_oxide's_bands_eV_by_distance_from_that_interface": {"5 Å": -0.08, "8 Å": -0.07, "10 Å": -0.04, "13 Å": -0.06, "15 Å": -0.03}}, "r²SCAN": {"oxide_edges_nearest_the_defect_in_the_clean_stack_eV": {"valence": -2.54, "conduction": 1.91}, "those_edges_as_the_layer_of_defects_shifts_them_eV": {"valence": -2.61, "conduction": 1.84}, "peaks_that_it_adds_in_that_gap": "none found", "bader_electrons_gained_by_the_electrode": 0.47, "bader_charges": {"F205": -0.79, "Hf150": 2.76, "Hf77": 2.64}, "their_changes_from_the_clean_stack": {"Hf150": 0.05, "Hf77": 0.01}, "spin_on_the_near_atoms_muB": 0.0, "shift_of_the_oxide's_bands_eV_by_distance_from_that_interface": {"5 Å": -0.07, "8 Å": -0.06, "10 Å": -0.03, "13 Å": -0.05, "15 Å": -0.03}}}, "run_times": ["search of the defect's forms with the learned potential PET-MAD (204 atoms): 242 s on 16 vCPUs (AMD EPYC).", "relaxation with r²SCAN, 9 runs (204 atoms): 102 to 2,686 s each on 16 vCPUs (AMD EPYC, AMD EPYC 9755, Intel Xeon 6975P-C, Intel Xeon Platinum 8259CL, Intel Xeon Platinum 8488C).", "single point with r²SCAN, 6 runs (204 atoms): 483 to 2,379 s each on 16 vCPUs (AMD EPYC, AMD EPYC 9755, Intel Xeon, Intel Xeon 6975P-C).", "relaxations with a learned potential, and not DFT (204 atoms): 11 s on one shared H100.", "single point with HSE06, 3 runs (204 atoms): 61 to 1,235 s each on one H200.", "relaxation with HSE06 (204 atoms): 37 s on one H100.", "relaxation with HSE06, 3 runs (204 atoms): 691 to 1,875 s each on 32 vCPUs (AMD EPYC, Intel Xeon).", "single point with HSE06, 3 runs (204 atoms): 1,555 to 2,353 s each on 32 vCPUs (AMD EPYC).", "single point with LAK, 4 runs (204 atoms): 3,212 to 7,130 s each on 16 vCPUs (AMD EPYC, Intel Xeon)."]}